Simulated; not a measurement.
{"formula": "La3Ni6Sb5", "space_group": "Pmmn", "property": "Mössbauer parameters", "of": {"nucleus": "121Sb"}, "method": {"name": "r²SCAN", "program": "dft", "known_error": "In our tests its isomer shifts missed 16 measured ones by 0.5 mm/s on average, and its quadrupole couplings missed 83 measured ones of various elements, three of them Sb's, by 10% in the median."}, "notes": ["The parameters are for atoms at rest. Velocities are for the γ ray of 37.13 keV. The coupling is eQVzz, for the ground level's tabulated quadrupole moment Q of −543 mb (Stone, IAEA, INDC(NDS)-0833, 2021). A site's number counts its element's sites in the structure's order.", "The isomer shift is against InSb, from the density at the nucleus by a straight line that is fitted to the measured shifts of 16 sites. In our tests that line put InSb itself at +0.47 mm/s, and not at zero. How well it ranks similar crystals hasn't been tested.", "Spin–orbit coupling is left out, which can move the gradients at and beside Sb. In our tests it moved some heavy elements' by next to nothing, and Bi's in Bi₂Se₃ by over half."], "values": {"sites": {"Sb1": {"isomer_shift_mm_per_s": 1.61, "quadrupole_coupling_mm_per_s": -2.36, "Vzz_1e21_V_per_m2": 5.39, "asymmetry": 0.37, "Vzz_axis": "along c"}, "Sb2": {"isomer_shift_mm_per_s": 1.21, "quadrupole_coupling_mm_per_s": -7.94, "Vzz_1e21_V_per_m2": 18.1, "asymmetry": 0.78, "Vzz_axis": "at 75° to its shortest bond (to Ni)"}, "Sb3": {"isomer_shift_mm_per_s": 2.18, "quadrupole_coupling_mm_per_s": -2.49, "Vzz_1e21_V_per_m2": 5.69, "asymmetry": 0.25, "Vzz_axis": "at 78° to its shortest bond (to Ni)"}}, "mean_isomer_shift_mm_per_s": 1.68}, "structure": {"origin_choice": 2, "cell": {"a": 4.322, "b": 12.91, "c": 10.177}, "sites": [["La", "2a", 0.25, 0.25, 0.2408], ["La", "4e", 0.25, 0.5833, 0.2521], ["Ni", "2b", 0.25, 0.75, -0.0038], ["Ni", "2b", 0.25, 0.75, 0.5115], ["Ni", "4e", 0.25, 0.0792, 0.0041], ["Ni", "4e", 0.25, 0.5738, 0.6143], ["Sb", "2a", 0.25, 0.25, 0.8761], ["Sb", "4e", 0.25, 0.1136, 0.5078], ["Sb", "4e", 0.25, 0.582, 0.8654]], "relaxed_in": "r²SCAN", "starting_structure": "a calculated one from the Alexandria database"}, "ground_state": {"method": "r²SCAN", "program": "dft", "energy_above_hull_meV_per_atom": 36, "magnetic_order": "none"}, "notes_on_the_results": {"notes": ["By Löwdin's projections, Sb1's valence shell holds 1.56 s and 3.77 p electrons, of which the p orbital along the axis of Vzz holds 1.23 electrons, and the two across it 1.27 each on average; Sb2's valence shell holds 1.59 s and 3.69 p electrons, of which the p orbital along the axis of Vzz holds 1.13 electrons, and the two across it 1.28 each on average; Sb3's valence shell holds 1.52 s and 3.74 p electrons, of which the p orbital along the axis of Vzz holds 1.23 electrons, and the two across it 1.26 each on average. These counts move charge from anions to cations, so they compare only between sites with like neighbours, and to about 0.03 electron. In our tests an imbalance of under 0.2 electron followed the gradient poorly. In a few test crystals an s electron was worth about −19 mm/s of shift, and a p electron +1."]}, "run_times": {"this_property": ["r²SCAN single point with electric field gradients, 2 runs (28 atoms): 34 s (192 k-points) and 71 s (96 k-points) on 16 vCPUs.", "r²SCAN single point (28 atoms, 162 k-points): 39 s on 16 vCPUs (AMD EPYC).", "Together these used 38 vCPU-minutes."]}}